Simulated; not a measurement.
{"formula": "Cd4Al6O12Te", "space_group": "I-43m", "property": "Seebeck coefficient against doping and temperature", "of": {"carriers": "holes"}, "method": {"name": "Boltzmann equation at a constant relaxation time, on r²SCAN's bands with spin–orbit coupling", "program": "The DFT code and BoltzTraP2 26.3.1", "known_error": "In our only tests with gaps over 1 eV in r²SCAN, on three oxides and TiCoSb, whose gaps reach 2.2 eV, it fell short of all 14 measured coefficients, typically by a third."}, "notes": ["BoltzTraP2 interpolated the bands from 26 k-points that symmetry leaves distinct, and misses further points near the edges by about 2 meV.", "Each mass is that of one parabolic band with as many holes and the same conductivity or Seebeck coefficient.", "While one sign of carrier conducts, the coefficient depends on how the relaxation time changes with energy, and not on its length. The second set of values has scattering in proportion to the density of states, which in doped crystals missed measurements by more, nearly always falling short, and sometimes had the wrong sign.", "Doping only moves the Fermi level in the static crystal's bands, which is crude at 10²¹ per cm³. Phonon drag and polarons are left out, and whether the crystal can be so doped or so heated isn't calculated.", "The remaining notes are on the crystal's structure and ground state.", "The gap in r²SCAN is typically 20 to 30% too narrow, by our tests.", "With spin–orbit coupling a gap in r²SCAN is usually too narrow, so it needn't be nearer the real one than the gap without."], "caution": "Some of these results are doubtful; see the notes after them.", "values": {"net_doping_per_cm3": [1e+18, 1e+19, 1e+20, 1e+21], "seebeck_coefficient_microvolt_per_K": {"300 K": [788, 590, 391, 190], "600 K": [806, 607, 408, 204], "900 K": [811, 612, 414, 209]}, "seebeck_coefficient_with_scattering_by_density_of_states_microvolt_per_K": {"300 K": [773, 574, 377, 185], "600 K": [814, 616, 417, 216], "900 K": [824, 626, 427, 225]}, "conductivity_over_relaxation_time_1e18_per_ohm_m_s": {"300 K": [0.0016, 0.016, 0.16, 1.5], "600 K": [0.00097, 0.0097, 0.097, 0.89], "900 K": [0.00069, 0.0069, 0.069, 0.64]}, "fermi_level_below_the_valence_band_top_eV": {"300 K": [-0.19, -0.13, -0.07, -0.01], "600 K": [-0.43, -0.31, -0.19, -0.06], "900 K": [-0.66, -0.49, -0.31, -0.12]}, "conductivity_mass_in_electron_masses": {"300 K": [17, 17, 17, 19], "600 K": [29, 29, 29, 31], "900 K": [41, 41, 41, 44]}, "seebeck_mass_in_electron_masses": {"300 K": [9.8, 9.8, 9.7, 8.8], "600 K": [5.6, 5.6, 5.5, 5.0], "900 K": [3.9, 3.9, 3.9, 3.5]}, "highest_power_factor_over_relaxation_time_1e10_W_per_m_K2_s": {"300 K": 5.3, "600 K": 3.7, "900 K": 2.8}, "doping_at_that_power_factor_per_cm3": {"300 K": 1e+21, "600 K": 1e+21, "900 K": 1e+21}, "seebeck_coefficient_at_that_power_factor_microvolt_per_K": {"300 K": 194, "600 K": 204, "900 K": 209}, "gap_of_these_bands_eV": 3.0}, "structure": {"cell": {"a": 8.977}, "sites": [["Cd", "8c", 0.1799, 0.1799, 0.1799], ["Al", "12d", 0.25, 0.5, 0], ["O", "24g", 0.1436, 0.1436, 0.4207], ["Te", "2a", 0, 0, 0]], "relaxed_in": "r²SCAN", "starting_structure": "a calculated one from the Materials Project"}, "ground_state": {"method": "r²SCAN", "program": "dft", "energy_above_hull_meV_per_atom": 0, "magnetic_order": "none"}, "notes_on_the_results": {"notes": ["The holes are so heavy that they may hop rather than move in bands, which the calculation assumes.", "The bands have a gap of 3.00 eV, against a gap of 3.13 eV without spin–orbit coupling.", "Within 0.3 eV of their top, the valence bands have maxima at P (2 valleys), at Γ (one valley, 0.02 eV lower), at P (2 valleys, 0.03 eV lower) and at H (one valley, in one spin–orbit branch, 0.07 eV lower). Valleys with a barrier of under 15 meV between them count as one. Where the coupling parts the spins, a valley that is named for a point may lie beside it.", "The highest power factor is sought among the dopings of 10¹⁷ to 10²¹ per cm³ that give the coefficient the carriers' own sign, and leave the Fermi level within 0.5 eV of the gap. At 600 and 900 K it is still rising at one of those limits."]}, "run_times": {"this_property": ["r²SCAN+SOC single point with band energies, 3 runs (23 atoms, 3×3×3 k-mesh): from 14 s (bands at 10 k-points) to 33 s (bands at 36 k-points) on 16 vCPUs (AMD EPYC), summing to 61 s.", "BoltzTraP2, band interpolation and Boltzmann transport (23 atoms, 26 bands, 26 irreducible k-points): 7 s on 4 vCPUs (Intel Xeon).", "BoltzTraP2, band interpolation and search for valleys (23 atoms, 26 bands, 26 irreducible k-points): 2 s on 4 vCPUs (Intel Xeon).", "Together these used 17 vCPU-minutes."]}}